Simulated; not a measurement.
{"formula": "RbSrVF6", "space_group": "Imma", "property": "orbital make-up of the electronic states", "method": {"name": "r²SCAN+U (U = 1 eV on V), with Löwdin's projections of the states", "program": "our DFT code", "known_error": "In our tests on eleven compounds of Cr to Ni, VASP's U, which acts on other orbitals than our DFT code's, gave the d states 1 to 9 points more of the valence edge, in one made the lowest empty state another band's, and moved the d states' centre up by up to 0.4 eV and the anion's p down by up to 0.6 in the five where those were compared, while another choice of orbitals often changes a share by 10 to 60% of itself."}, "notes": ["Our DFT code projects the states on free atoms' orbitals, made orthogonal by Löwdin's method, and our own script averages over energy, so counts and shares are approximate.", "A shell's centre is the mean energy of the middle 80% of its filled states, over all its element's atoms, and its marks are the means around their 10% and 90% points. Its count includes its share of the bonds, so a formally empty shell has one too.", "What a shell has below the lowest energy that is counted, as in the 2s bands of N, O and F, is left out, so its count can be short.", "Energies are from the valence-band top, and states are counted down to −12 eV, or −17 for Rb 4p. A shell may have gaps between its marks, so its centre is a mean and needn't be a level. Weight in a distant band can pull a mark far out, and the centre too.", "The U lowers the filled states of the shell that it acts on and raises the empty ones, so these figures depend on its size.", "The shares of the highest filled and the lowest empty state are means over any states that are degenerate with them. Those within 0.3 eV can differ, since a flatter band nearby can outweigh that state.", "The rest of the states lies in shells that aren't named, such as most elements' outer s, or in no orbital, as between the atoms. Most metals' empty p shells aren't projected on, so their neighbours' counts and shares take in part of that weight.", "The empty d shell of Sr is projected on for the shares, and not for the counts.", "The d shell of Sr is wide enough to take in part of the neighbours' states, so its weight in the filled states can be too high.", "These states are calculated without spin–orbit coupling, which would split Rb 4p.", "The remaining notes are on the crystal's structure and ground state.", "In our tests on five chlorides and bromides, the gap in r²SCAN with a U was up to 1.5 eV too narrow. We have tested no fluoride, whose gap may be several eV too narrow.", "r²SCAN+U can choose the wrong magnetic order, or give one to a crystal that really has none."], "caution": "The crystal's structure or ground state is in some doubt; see the notes after the results.", "structure": {"cell": {"a": 7.5, "b": 7.878, "c": 10.164}, "sites": [["Rb", "4e", 0, 0.25, 0.5948], ["Sr", "4a", 0, 0, 0], ["V", "4c", 0.25, 0.25, 0.25], ["F", "4e", 0, 0.25, 0.1783], ["F", "4e", 0, 0.25, 0.8727], ["F", "16j", 0.2123, 0.079, 0.3798]], "relaxed_in": "r²SCAN+U (U = 1 eV on V)", "starting_structure": "a calculated one from the Alexandria database"}, "values": {"filled_shells": {"Rb 4p": {"electrons_per_atom": 6.0, "centre_eV": -9.51, "lower_mark_eV": -9.6, "upper_mark_eV": -9.4}, "V 3d": {"electrons_per_atom": 2.9, "centre_eV": -2.23, "lower_mark_eV": -6.0, "upper_mark_eV": 0.0}, "F 2p": {"electrons_per_atom": 5.7, "centre_eV": -4.31, "lower_mark_eV": -6.0, "upper_mark_eV": -3.2}}, "shares_within_0.3_eV_of_the_valence_band_top_percent": {"V 3d": 82, "F 2p": 16, "the rest": 1}, "shares_within_0.3_eV_of_the_conduction_band_bottom_percent": {"V 3d": 86, "F 2p": 12, "the rest": 1}, "shares_of_the_highest_filled_state_percent": {"V 3d": 81, "F 2p": 18, "the rest": 1}, "shares_of_the_lowest_empty_state_percent": {"V 3d": 87, "F 2p": 11, "Sr 4d": 1, "the rest": 1}}, "ground_state": {"method": "r²SCAN+U", "program": "our DFT code", "energy_above_hull_meV_per_atom": 23, "magnetic_order": "antiferromagnetic", "kind_of_order_is_decided_in_this_method": false}, "notes_on_the_results": {"notes": ["The highest energy at which Rb 4p holds most of the states is −9.37 eV, and the next band begins 2.25 eV above that.", "The remaining notes are on the crystal's structure and ground state.", "The magnetic order is undecided, since the lowest states are too close to rank with confidence.", "The gap depends on the order: in r²SCAN+U and on the same k-points, another state, with a net moment of 2.0 μB per formula unit, has a gap that is 0.22 eV narrower.", "The electrons with a U may settle in several states, and this is the lowest that a search found in this cell."]}, "run_times": {"this_property": ["Our DFT code, r²SCAN+U single point with density of states, 2 runs (18 atoms, 5×5×5 k-mesh, 10×10×10 k-mesh for the density of states, spin-polarised): 66 s to 2.7 min each on 16 vCPUs.", "Of these, the runs added for the analysis of the shells (methods run: r²SCAN+U) used 43 vCPU-minutes.", "Of these, the runs added for the analysis of the band edges (methods run: r²SCAN+U) used 18 vCPU-minutes.", "A calculation may also rest on runs that weren't added for it."]}}